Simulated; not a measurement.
{"formula": "Ca3Ga2O6", "space_group": "I4/mmm", "property": "orbital make-up of the electronic states", "method": {"name": "r²SCAN, with Löwdin's projections of the states", "program": "our DFT code", "known_error": "In our tests on 61 crystals, our DFT code and VASP agreed within 0.05 eV on a centre and 1 point on a share nine times in ten, but another choice of orbitals often changes a share by 10 to 60% of itself, and typically moves a centre by 0.1 eV, or by 0.3 for an early metal's d and 0.7 for a metal's p."}, "notes": ["Our DFT code projects the states on free atoms' orbitals, made orthogonal by Löwdin's method, and our own script averages over energy, so counts and shares are approximate.", "A shell's centre is the mean energy of the middle 80% of its filled states, over all its element's atoms, and its marks are the means around their 10% and 90% points. Its count includes its share of the bonds, so a formally empty shell has one too.", "What a shell has below the lowest energy that is counted, as in the 2s bands of N, O and F, is left out, so its count can be short.", "Energies are from the valence-band top, and states are counted down to −12 eV, or −17 for Ga 4s. A shell may have gaps between its marks, so its centre is a mean and needn't be a level. Weight in a distant band can pull a mark far out, and the centre too.", "The shares of the highest filled and the lowest empty state are means over any states that are degenerate with them. Those within 0.3 eV can differ, since a flatter band nearby can outweigh that state.", "The rest of the states lies in shells that aren't named, such as most elements' outer s, or in no orbital, as between the atoms. At the lowest empty state it is so large that the named shells are a poor description. Most metals' empty p shells aren't projected on, so their neighbours' counts and shares take in part of that weight.", "The empty d shell of Ca is projected on for the shares, and not for the counts.", "The d shell of Ca is wide enough to take in part of the neighbours' states, so its weight in the filled states can be too high.", "The remaining notes are on the crystal's structure and ground state.", "The gap in r²SCAN is typically 20 to 30% too narrow, by our tests."], "structure": {"cell": {"a": 3.766, "c": 18.958}, "sites": [["Ca", "2a", 0, 0, 0], ["Ca", "4e", 0, 0, 0.1821], ["Ga", "4e", 0, 0, 0.3977], ["O", "4e", 0, 0, 0.2999], ["O", "8g", 0, 0.5, 0.0818]], "relaxed_in": "r²SCAN", "starting_structure": "a calculated one from the Open Quantum Materials Database"}, "values": {"filled_shells": {"Ga 4s": {"electrons_per_atom": 0.5, "centre_eV": -6.35, "lower_mark_eV": -7.8, "upper_mark_eV": -4.5}, "Ga 4p": {"electrons_per_atom": 0.8, "centre_eV": -3.92, "lower_mark_eV": -5.7, "upper_mark_eV": -2.3}, "O 2p": {"electrons_per_atom": 5.2, "centre_eV": -2.33, "lower_mark_eV": -4.9, "upper_mark_eV": -1.0}}, "shares_within_0.3_eV_of_the_valence_band_top_percent": {"O 2p": 96, "Ca 3d": 3, "the rest": 1}, "shares_within_0.3_eV_of_the_conduction_band_bottom_percent": {"Ga 4s": 29, "O 2p": 13, "Ga 4p": 12, "Ca 3d": 10, "the rest": 36}, "shares_of_the_highest_filled_state_percent": {"O 2p": 99, "Ca 3d": 1, "the rest": 1}, "shares_of_the_lowest_empty_state_percent": {"Ga 4s": 29, "Ga 4p": 10, "O 2p": 9, "Ca 3d": 8, "the rest": 45}}, "ground_state": {"method": "r²SCAN", "program": "our DFT code", "energy_above_hull_meV_per_atom": 68, "magnetic_order": "none"}, "run_times": {"this_property": ["Our DFT code, r²SCAN single point with density of states, 2 runs (11 atoms, 7×7×7 k-mesh, 15×15×15 k-mesh for the density of states): 12 to 14 s each on 16 vCPUs (AMD EPYC).", "Of these, the runs added for the analysis of the shells (methods run: r²SCAN) used 3.2 vCPU-minutes.", "Of these, the runs added for the analysis of the band edges (methods run: r²SCAN) used 3.7 vCPU-minutes.", "A calculation may also rest on runs that weren't added for it."]}}